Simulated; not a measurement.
{"formula": "Li3Np2TiS6", "space_group": "C2/m", "property": "Mössbauer parameters", "of": {"nucleus": "237Np"}, "method": {"name": "r²SCAN", "program": "dft", "known_error": "In our tests its isomer shifts missed 6 measured ones by 6 mm/s on average, of a range of 92."}, "notes": ["The parameters are for atoms at rest. They are calculated with harder PAW data than usual. Velocities are for the γ ray of 59.54 keV. The coupling is eQVzz, for the ground level's tabulated quadrupole moment Q of +3886 mb (Stone, IAEA, INDC(NDS)-0833, 2021).", "The isomer shift is against NpAl₂, from the density at the nucleus by a straight line that is fitted to the measured shifts of 6 sites. So few sites, of which only one is in a metal, make the known error itself unsure. The one of Np(VI) was missed by 16 mm/s when it was left out of the fit. We haven't compared this nucleus's calculated couplings with measured ones.", "Spin–orbit coupling is left out, which can move the gradients at and beside Np. In our tests it moved some heavy elements' by next to nothing, and Bi's in Bi₂Se₃ by over half.", "The gradients are those of the magnetic state, whose order, uneven filling of the orbitals or slight distortion can give a site a gradient or an asymmetry that the structure's symmetry forbids.", "The remaining notes are on the crystal's structure and ground state.", "A partly filled 5f shell has several states in r²SCAN, and a calculation can end in one that is up to 0.1 eV per atom above the lowest, with another gap and another ranking of the magnetic orders.", "The ground state's moments on neptunium are the spins alone, without the orbital moments that spin–orbit coupling brings. The real moments on neptunium, and their order, may be quite different, or they may vanish.", "r²SCAN puts the filled 5f levels of neptunium too high and the empty ones too low, so the real gap may be much wider than r²SCAN's.", "The ground state's two gaps alone don't show whether spin–orbit coupling has inverted the bands.", "With spin–orbit coupling a gap in r²SCAN is usually too narrow, unless the bands are inverted, so it needn't be nearer the real one than the gap without.", "r²SCAN can choose the wrong magnetic order, or give one to a crystal that really has none."], "caution": "The crystal's structure or ground state is in some doubt; see the notes after the results.", "values": {"sites": {"Np": {"isomer_shift_mm_per_s": 18, "quadrupole_coupling_mm_per_s": null}}}, "structure": {"cell": {"a": 6.738, "b": 11.557, "c": 6.52, "beta": 109.13}, "sites": [["Li", "2a", 0, 0, 0], ["Li", "4g", 0, 0.3482, 0], ["Np", "4h", 0, 0.1719, 0.5], ["Ti", "2d", 0, 0.5, 0.5], ["S", "4i", 0.2727, 0, 0.7384], ["S", "8j", 0.2399, 0.3462, 0.7517]], "relaxed_in": "r²SCAN", "starting_structure": "a calculated one from the Alexandria database"}, "ground_state": {"method": "r²SCAN", "program": "dft", "energy_above_hull_meV_per_atom": 51, "magnetic_order": "antiferromagnetic", "kind_of_order_is_decided_in_this_method": false}, "notes_on_the_results": {"notes": ["At Np the calculation gives a quadrupole coupling eQVzz of +16.40 mm/s, from Vzz = +8.38 at 59° to its shortest bond (to S) and η = 0.72, with Vzz in 10²¹ V/m².", "No quadrupole coupling is given as a value, since the f shell may be partly filled, and this calculation can't be relied on for which of its orbitals are filled.", "No hyperfine field is given, since at Np it usually comes mostly from the 5f electrons' orbital moment, which needs spin–orbit coupling.", "The remaining notes are on the crystal's structure and ground state.", "The magnetic order is undecided, since the lowest states are too close to rank with confidence.", "The gap depends on the order: in r²SCAN and on the same k-points, another state, with a net moment of 9.0 μB per formula unit, has a gap that is 0.12 eV narrower."]}, "run_times": {"this_property": ["r²SCAN single point with electric field gradients (24 atoms, 96 k-points, spin-polarised, 800 eV cutoff): 2.2 min on 16 vCPUs (Intel Xeon)."]}}